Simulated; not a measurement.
{"formula": "NaLiTa2Se4", "space_group": "P-3m1", "property": "relaxed structure and formation energy", "method": {"name": "r²SCAN", "program": "dft", "known_error": "On compounds other than oxides and halides in our tests, it missed measured formation enthalpies by 0.06 eV per atom and volumes by 1.6% on average. Its competing phases and elements may have used any of our builds. Put on one zero, their energies agreed within 0.13 meV per atom in nine of ten, but about one magnetic run in fifty ended in another state."}, "notes": ["A learned potential took the relaxation's first steps, and DFT finished it. No distortion of lower symmetry was looked for, except any that an order of spins or orbitals brings, so the crystal may be unstable against one.", "The values with spin–orbit coupling rest on a further run, with no atom moved. All the others leave it out.", "The hull is built from a list of measured and predicted phases of these elements, in the same method. Most of those were relaxed by a learned potential and then loosely by DFT, which in a few left the potential's cell as it was.", "In our tests the cohesive energies of 22 transition metals missed by 0.4 eV per atom on average, and a compound carries its elements' errors in proportion.", "A label such as Se1 counts that element's sites, in the structure's order.", "The formation energy is relative to bcc Na, bcc Li, bcc Ta and trigonal Se.", "Our list of phases has no other structure of this formula, so none was compared."], "values": {"formation_energy_eV_per_atom": -1.123, "energy_above_hull_meV_per_atom": 1, "cohesive_energy_eV_per_atom": 4.71, "band_gap_eV": 0.72, "gap_is_direct": false, "least_direct_gap_eV": 1.48, "density_g_per_cm3": 7.7, "volume_Å3_per_atom": 19.08, "magnetic_order": "none", "formation_energy_with_spin_orbit_eV_per_atom": -1.116, "band_gap_with_spin_orbit_eV": 0.69, "least_direct_gap_with_spin_orbit_eV": 1.27, "dimensions_of_bonding": 3, "is_polar": false, "nearest_neighbours_Å": {"Ta–Se": 2.62, "Li–Se": 2.67, "Na–Se": 2.91}, "neighbours": {"Na": "6 Se at 2.91 Å", "Li": "6 Se at 2.67 Å [LiSe₆ octahedron, angles 82 to 98°]", "Ta": "6 Se at 2.62 Å, 1 Li at 3.38 Å and 6 Ta at 3.52 Å [TaSe₆ trigonal prism]", "Se1": "3 Ta at 2.62 Å and 3 Na at 2.91 Å", "Se2": "3 Ta at 2.62 Å and 3 Li at 2.67 Å"}, "shortest_distances_of_other_pairs_Å": {"Na–Na": 3.52, "Li–Li": 3.52, "Na–Ta": 3.73}, "lowest_mixture_of_other_formulas": [{"formula": "LiTaSe2", "space_group": "P6_3/mmc", "share_of_atoms": 0.5, "formation_energy_eV_per_atom": -1.149, "structure_is_by_analogy": true}, {"formula": "NaTaSe2", "space_group": "P6_3/mmc", "share_of_atoms": 0.5, "formation_energy_eV_per_atom": -1.098, "structure_is_by_analogy": true}], "energy_above_that_mixture_meV_per_atom": 1}, "structure": {"cell": {"a": 3.52, "c": 14.232}, "sites": [["Na", "1a", 0, 0, 0], ["Li", "1b", 0, 0, 0.5], ["Ta", "2c", 0, 0, 0.2623], ["Se", "2d", "1/3", "2/3", 0.1466], ["Se", "2d", "1/3", "2/3", 0.3784]], "relaxed_in": "r²SCAN", "before_relaxation": {"source": "a calculated one from the Open Quantum Materials Database", "space_group": "P-3m1", "cell": {"a": 3.528, "c": 14.285}, "sites": [["Na", "1a", 0, 0, 0], ["Li", "1b", 0, 0, 0.5], ["Ta", "2c", 0, 0, 0.2635], ["Se", "2d", "1/3", "2/3", 0.1474], ["Se", "2d", "1/3", "2/3", 0.3799]]}}, "notes_on_the_results": {"notes": ["Through its 6 Se, Na shares faces with 2 Ta, edges with 6 Na, and corners with 12 Ta. Through its 6 Se, Li shares faces with 2 Ta, edges with 6 Li, and corners with 12 Ta. Through its 6 Se, Ta shares faces with 1 Na and 1 Li, edges with 6 Ta, and corners with 6 Na and 6 Li.", "The relaxed crystal is itself among the listed phases, one from OQMD.", "No moments survive from a start with parallel spins.", "The band gap is indirect, from Γ to a point near k = (0.17, 0.17, 0). The least direct gap lies at H. Here k is in the reciprocal axes of the conventional cell.", "At its size, the gap in r²SCAN is typically 20 to 40% too narrow, by our tests, and can be under half the real one."]}, "run_times": {"relaxation_and_ground_state": ["The learned potential PET-MAD, first guess at the structure, which DFT may not use (8 atoms): 12 s on 4 vCPUs (Intel Xeon).", "r²SCAN single point, 4 runs (8 atoms): from 6 s (98 k-points) to 9 s (98 k-points, spin-polarised) on 4 vCPUs, summing to 31 s.", "r²SCAN relaxation (8 atoms, 144 k-points, 5 steps): 10 s on 4 vCPUs (Intel Xeon).", "r²SCAN single point with band energies, 2 runs (8 atoms, 225 k-points): 11 s (bands at 65 k-points) and 17 s (bands at 112 k-points) on 4 vCPUs (AMD EPYC).", "r²SCAN+SOC single point with band energies (8 atoms, 98 k-points, bands at 10 k-points): 13 s on 4 vCPUs (AMD EPYC).", "Together these used 6.3 vCPU-minutes."]}}